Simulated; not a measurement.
{"formula": "Na2BiAcF8", "space_group": "Pmmm", "property": "orbital make-up of the electronic states", "method": {"name": "r²SCAN, with Löwdin's projections of the states", "program": "our DFT code", "known_error": "In our tests on 61 crystals, our DFT code and VASP agreed within 0.05 eV on a centre and 1 point on a share nine times in ten, but another choice of orbitals often changes a share by 10 to 60% of itself, and typically moves a centre by 0.1 eV, or by 0.3 for an early metal's d and 0.7 for a metal's p."}, "notes": ["Our DFT code projects the states on free atoms' orbitals, made orthogonal by Löwdin's method, and our own script averages over energy, so counts and shares are approximate.", "A shell's centre is the mean energy of the middle 80% of its filled states, over all its element's atoms, and its marks are the means around their 10% and 90% points. Its count includes its share of the bonds, so a formally empty shell has one too.", "What a shell has below the lowest energy that is counted, as in the 2s bands of N, O and F, is left out, so its count can be short.", "Energies are from the valence-band top, and states are counted down to −12 eV, or −17 for Bi 6s. A shell may have gaps between its marks, so its centre is a mean and needn't be a level. Weight in a distant band can pull a mark far out, and the centre too.", "The shares of the highest filled and the lowest empty state are means over any states that are degenerate with them. Those within 0.3 eV can differ, since a flatter band nearby can outweigh that state.", "The rest of the states lies in shells that aren't named, such as most elements' outer s, or in no orbital, as between the atoms. Most metals' empty p shells aren't projected on, so their neighbours' counts and shares take in part of that weight.", "The d shell of Ac is wide enough to take in part of the neighbours' states, so its weight in the filled states can be too high.", "The f shell of Ac is empty in the free atom, so its count is mixed in from other states, and its weight in the filled states depends much on the projection.", "These states are calculated without spin–orbit coupling, which would split Bi 6p.", "The remaining notes are on the crystal's structure and ground state.", "Without spin–orbit coupling, the gap in r²SCAN of a compound of Pb, Bi or Po can be far wider than the real one, as it is in PbTe and Bi₂Te₃.", "With spin–orbit coupling a gap in r²SCAN is usually too narrow, so it needn't be nearer the real one than the gap without."], "structure": {"cell": {"a": 4.044, "b": 5.599, "c": 8.048}, "sites": [["Na", "2q", 0, 0, 0.2356], ["Bi", "1f", 0.5, 0.5, 0], ["Ac", "1h", 0.5, 0.5, 0.5], ["F", "2m", 0, 0.2666, 0], ["F", "2n", 0, 0.2469, 0.5], ["F", "4v", 0.5, 0.2557, 0.238]], "relaxed_in": "r²SCAN", "starting_structure": "a calculated one from the Alexandria database"}, "values": {"filled_shells": {"Bi 6s": {"electrons_per_atom": 1.9, "centre_eV": -7.09, "lower_mark_eV": -8.9, "upper_mark_eV": -0.3}, "Bi 6p": {"electrons_per_atom": 0.9, "centre_eV": -3.84, "lower_mark_eV": -4.1, "upper_mark_eV": -3.1}, "Ac 6d": {"electrons_per_atom": 0.8, "centre_eV": -3.13, "lower_mark_eV": -3.9, "upper_mark_eV": -2.2}, "Ac 5f": {"electrons_per_atom": 0.4, "centre_eV": -2.54, "lower_mark_eV": -4.5, "upper_mark_eV": -1.6}, "F 2p": {"electrons_per_atom": 5.6, "centre_eV": -2.4, "lower_mark_eV": -3.7, "upper_mark_eV": -1.5}}, "shares_within_0.3_eV_of_the_valence_band_top_percent": {"F 2p": 73, "Bi 6s": 25, "the rest": 1}, "shares_within_0.3_eV_of_the_conduction_band_bottom_percent": {"Bi 6p": 68, "F 2p": 10, "Ac 6d": 4, "Ac 5f": 1, "the rest": 18}, "shares_of_the_highest_filled_state_percent": {"F 2p": 73, "Bi 6s": 26, "Ac 6d": 1, "the rest": 1}, "shares_of_the_lowest_empty_state_percent": {"Bi 6p": 69, "F 2p": 8, "Ac 6d": 6, "the rest": 17}}, "ground_state": {"method": "r²SCAN", "program": "our DFT code", "energy_above_hull_meV_per_atom": 44, "magnetic_order": "none"}, "run_times": {"this_property": ["Our DFT code, r²SCAN single point with density of states (12 atoms, 90 k-points, 980-point k-mesh for the density of states): 31 s on 16 vCPUs (Intel Xeon)."]}}